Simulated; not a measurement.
{"formula": "Hf3SiO8", "space_group": "P-43m", "property": "second-order optical susceptibility", "method": {"name": "r²SCAN perturbation theory to third order, for the electrons at low frequency with the ions held", "program": "The DFT code, with our own scripts for the figures over directions", "known_error": "In our tests on 17 crystals with gaps over 1.5 eV in r²SCAN, a main entry was typically 15% from the one measured with infrared light and at worst 3 times it, in NaNO₂, and small entries were far rougher."}, "notes": ["The response has local fields but no excitons, and keeps r²SCAN's own gap, which is about 4.8 eV on its k-mesh, though a mesh can miss the band edges.", "d is half of χ⁽²⁾, in Voigt's notation with x, y and z along a, b and c. Symmetry, and Kleinman's at low frequency, gives the entries that aren't listed, and all change sign in the inverted crystal.", "A powder's d is Kurtz and Perry's root mean square over orientations, which ignores phase matching. The largest d is a size, without its sign.", "Miller's ratio is the powder's d over the cube of the mean linear susceptibility.", "A direction in square brackets is a lattice vector's.", "The values leave out spin–orbit coupling.", "The remaining notes are on the crystal's structure and ground state.", "The gap in r²SCAN is typically 20 to 30% too narrow, by our tests."], "structure": {"cell": {"a": 4.998}, "sites": [["Hf", "3c", 0, 0.5, 0.5], ["Si", "1a", 0, 0, 0], ["O", "4e", 0.193, 0.193, 0.193], ["O", "4e", 0.6957, 0.6957, 0.6957]], "relaxed_in": "r²SCAN", "starting_structure": "a calculated one from the Alexandria database"}, "values": {"powder_d_pm_per_V": 2.3, "largest_d_with_pump_and_harmonic_polarised_alike_pm_per_V": 3.14, "light_polarised_for_that_d": "along [111]", "d_pm_per_V": {"d14": -2.72}, "refractive_index": 2.1, "miller_ratio_pm_per_V": 0.058}, "ground_state": {"method": "r²SCAN", "program": "dft", "energy_above_hull_meV_per_atom": 69, "magnetic_order": "none"}, "run_times": {"this_property": ["r²SCAN DFPT Raman tensors and χ⁽²⁾ with their ground state (12 atoms, 4×4×4 k-mesh, further k-points of its own for the field's response): 18 s on 16 vCPUs (AMD EPYC)."]}}